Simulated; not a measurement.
{"formula": "HgTe", "space_group": "F-43m", "property": "the optical frequencies, with the atoms that move in each", "method": {"name": "lattice dynamics at Γ, starting from the crystal as relaxed in BEEF-vdW", "program": "VASP 6.6.1", "run_in": "BEEF-vdW", "as_run": ["VASP calculated the vibrations at Γ from displacements in BEEF-vdW, for the relaxed crystal."], "in_general": "The harmonic frequencies at the zone centre of the primitive cell are calculated in the ground state's own method and magnetic order, for a metal or an insulator. They leave out the longitudinal shift, anharmonicity and the rest of the zone, so they can't show that a crystal is stable. Against 15 or more crystals' measurements, r²SCAN's and HSE06's highest frequency was typically 2 or 3% off, more if soft. Our DFT code gives the force constants, or VASP the forces on displaced atoms, from which our own scripts take them. The scripts impose the crystal's symmetry and the acoustic sum rule, and find the modes."}, "notes": ["VASP calculated the vibrations at Γ from displacements in BEEF-vdW, for the relaxed crystal."], "structure": {"cell": {"a": 6.739}, "sites": [["Hg", "4a", 0, 0, 0], ["Te", "4c", 0.25, 0.25, 0.25]], "relaxed_in": "BEEF-vdW", "starting_structure": "a measured one from the Crystallography Open Database"}, "values": {"lowest_optical_vibration_at_Γ_in_cm⁻¹": 90, "highest_vibration_at_Γ_without_the_longitudinal_shift_in_cm⁻¹": 90}, "notes_on_the_results": {"notes": ["Optical vibrations at Γ in cm⁻¹: 90 (×3). Its kinetic energy is 61% Te and 39% Hg.", "Each element's frequency in cm⁻¹, if one of its atoms moved in every primitive cell, all in step, with the other atoms held, as a root mean square over sites and directions: Hg 56 and Te 70. The root mean square of all the frequencies at Γ, with the three acoustic ones as zero, is 63 cm⁻¹."]}, "run_times": {"this_calculation": ["VASP, BEEF-vdW forces in one displaced cell for Γ phonons, 2 runs (2 atoms, 14×14×14 k-mesh): 2.1 to 3.0 min each on 16 vCPUs."]}}